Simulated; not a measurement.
{"title": "C₂H₄(g) → C₂H₄*, at the two atoms of one dimer (bare Ge and bare Ge) on otherwise H-covered Ge(001)-2×1", "sort": "addition to dangling bonds", "process": "epitaxy on Ge from the vapour, or its doping, pretreatment or contamination", "equation": "C₂H₄(g) → C₂H₄*", "surface": "H-covered Ge(001)-2×1: rows of dimers, eight to a cell. Each dangling bond bears H, except at the reacting site. The site is the two atoms of one dimer (Ge and Ge), which are bare. What it costs to uncover a site isn't counted. In the equation, * marks a group on the surface.", "molecules": ["ethylene"], "series": [{"series": "addition to dangling bonds, as the reaction changes (crystal: Ge; face: (001)-2×1; cover of the other sites: H; at the two atoms of one dimer (bare Ge and bare Ge))", "what_changes": "the reaction", "here": "C₂H₄(g) → C₂H₄*"}, {"series": "addition to dangling bonds, as the crystal changes (reaction: C₂H₄(g) → C₂H₄*; face: (001)-2×1; cover of the other sites: H; site: the two atoms of one dimer)", "what_changes": "the crystal", "here": "Ge, at the two atoms of one dimer (bare Ge and bare Ge)"}, {"series": "addition to dangling bonds, as the cover of the other sites changes (reaction: C₂H₄(g) → C₂H₄*; crystal: Ge; face: (001)-2×1; at the two atoms of one dimer (bare Ge and bare Ge))", "what_changes": "the cover of the other sites", "here": "H"}], "method": {"slab": "The slab has 7 atomic layers, and was built at the bulk's r²SCAN+rVV10 lattice constants. Its lowest two layers are held, as is the underside's ending of H. The top's reconstruction and cover were chosen, and weren't tested against others. For this record DFT relaxed all but the 64 held atoms of the slab's 158 (Ge₁₁₂H₄₆), in a periodic cell of 16.00 by 16.00 Å at 90° (2.56 nm²) that is 25 Å high.", "dft": "Plane-wave PAW DFT in our DFT code, with a cutoff of 510 eV (around which the plane waves fade out), the single k-point (0.25, 0.25), Gaussian smearing of 0.02 eV and a dipole correction. Each gas is one molecule in a box, at the same cutoff. Structures were converged on r²SCAN+rVV10's own forces, to 0.03 eV/Å unless a doubt says otherwise, by our optimiser, in which a learned potential only chooses the next point. Each energy is then a single point with a search for lower electronic states, magnetic ones included. The values in HSE06-D3(BJ), rev-vdW-DF2 and RPBE are such single points on r²SCAN+rVV10's structures, and not those methods' own minima or saddles. RPBE has no dispersion term, so can put a state that dispersion binds, as it does a large adsorbed molecule, far too high.", "search": "Paths were searched with the potential PET-MAD (PET-MAD-S 1.6, learned from r²SCAN without spin), with D3(BJ) added. From 1 choice of reacting atoms it relaxed 97 poses with the bonds half made, tried to climb from 5 of them to saddles, and drove the bonds from 10 other starts, and found 11 paths, repeats included. One of the lowest paths was then tried in DFT. Each saddle has a negative curvature in DFT, and was followed down on both sides. A lower path, or another reaction altogether, may exist. Any barrier between the gas and the path's start wasn't searched for in DFT.", "clusters": "A value “on a cluster” is the slab's in HSE06-D3(BJ), plus the named method's less HSE06-D3(BJ)'s on C2H16Ge9, which is cut from each structure around the reacting atoms, with H on its 12 cut bonds. A gas is its own cluster. Those runs are our DFT code's, all-electron and scalar-relativistic, with the functionals in x2c-TZVPPall with added diffuse functions, and with no counterpoise correction. Whatever the cluster leaves out, such as most of a molecule's binding by dispersion, stays the hybrid's. As a test of the cut, the change from r²SCAN+rVV10 to HSE06-D3(BJ) in the barrier differs by 0.01 eV between cluster and slab, or 3% of that value.", "zero_point_terms": "They are harmonic, from the vibrations of 12 atoms at and around the reacting bonds, with all the others held. Each is for r²SCAN+rVV10's own states, and needn't suit a method whose value is between others.", "warnings": "The optimiser's points go through the program's interface for dynamics, which can warn of a trajectory's energy whenever the search jumps to an unrelated structure. A real change of electronic state at a given structure shows against its single point, and is then listed as a doubt."}, "known_errors": ["This sort of step missed our check against measurements. Against the measured activation energy of acetylene's sticking on Si(001), with zero-point terms added and the lowest of our mechanisms, r²SCAN+rVV10 was 0.50 eV too low (311% of its size). On the same structures the error was 0.48 eV (302%) in HSE06-D3(BJ), 0.41 eV (255%) in rev-vdW-DF2, 0.01 eV (6%) in RPBE. An apparent activation energy of sticking is only a rough measure of the saddle's energy from the gas.", "In 94 random steps of this kind, a second search with two to four times the tries found a path more than 0.1 eV lower, or one with no barrier, in 6, where barriers averaged 1.0 eV. Six slower ones hadn't ended, and neither search can find a mechanism that wasn't among its routes.", "On our structures, mostly of non-metals, VASP's single points repeated 133 of r²SCAN+rVV10's barriers to 0.008 eV on average (1% of their mean size), and 159 reaction energies to 0.012 eV (1%). A finer k-mesh moved such values by under 0.01 eV on average (under 1%), and by 0.17 eV at most.", "Energies are electronic ones, extrapolated to no smearing, with no zero-point, thermal or entropy terms and no spin–orbit coupling. They hold for this slab and coverage, and the slab's size wasn't varied for this case."], "reacting_bonds": {"site_and_mechanism": "one C atom bonds to each site", "bonds_to_form": ["C159–Ge11", "C160–Ge12"]}, "outcome": "One saddle was found on the path.", "values": [{"quantity": "barrier", "definition": "The energy of the saddle less that of the path's start.", "eV": {"r²SCAN+rVV10": 0.27, "HSE06-D3(BJ)": 0.32, "rev-vdW-DF2": 0.29, "RPBE": 0.24, "ωB97M-V on a cluster": 0.51}, "agreement": "The slab's 3 methods with dispersion span 0.05 eV, or 19% of r²SCAN+rVV10's value.", "zero_point_term_to_add_eV": {"r²SCAN+rVV10": -0.02}}, {"quantity": "saddle's energy from the gas", "definition": "The energy of the saddle less that of the reactants apart. It's negative where the saddle lies below the gas's level.", "eV": {"r²SCAN+rVV10": -0.41, "HSE06-D3(BJ)": -0.37, "rev-vdW-DF2": -0.28, "RPBE": 0.17, "ωB97M-V on a cluster": -0.16}, "agreement": "The slab's 3 methods with dispersion agree on the sign, and span 0.13 eV, or 32% of r²SCAN+rVV10's value. RPBE, without dispersion, has the opposite sign to r²SCAN+rVV10.", "zero_point_term_to_add_eV": {"r²SCAN+rVV10": 0.04}}, {"quantity": "reverse barrier", "definition": "The energy of the saddle less that of the path's end.", "eV": {"r²SCAN+rVV10": 1.14, "HSE06-D3(BJ)": 1.23, "rev-vdW-DF2": 0.87, "RPBE": 0.88, "ωB97M-V on a cluster": 1.36}, "agreement": "The slab's 3 methods with dispersion span 0.36 eV, or 32% of r²SCAN+rVV10's value.", "zero_point_term_to_add_eV": {"r²SCAN+rVV10": -0.04}}, {"quantity": "adsorption energy", "definition": "The energy of the path's start less that of the reactants apart. It's negative where the gas binds, before it reacts. Only places near the reacting sites were searched.", "eV": {"r²SCAN+rVV10": -0.67, "HSE06-D3(BJ)": -0.69, "rev-vdW-DF2": -0.57, "RPBE": -0.07, "ωB97M-V on a cluster": -0.67}, "agreement": "The slab's 3 methods with dispersion agree on the sign, and span 0.12 eV, or 18% of r²SCAN+rVV10's value. RPBE, without dispersion, has the same sign as r²SCAN+rVV10.", "zero_point_term_to_add_eV": {"r²SCAN+rVV10": 0.06}}, {"quantity": "reaction energy", "definition": "The energy of the path's end less that of the reactants apart. It's negative where the step releases energy. The product is the minimum in which this path ends, and may not be the lowest.", "eV": {"r²SCAN+rVV10": -1.55, "HSE06-D3(BJ)": -1.59, "rev-vdW-DF2": -1.15, "RPBE": -0.7, "ωB97M-V on a cluster": -1.52}, "agreement": "The slab's 3 methods with dispersion agree on the sign, and span 0.44 eV, or 28% of r²SCAN+rVV10's value. RPBE, without dispersion, has the same sign as r²SCAN+rVV10.", "zero_point_term_to_add_eV": {"r²SCAN+rVV10": 0.09}}], "rate_constants": {"about": "log₁₀ of rates in s⁻¹ over one saddle at one site, by harmonic transition-state theory. Each takes its method's energies, and r²SCAN+rVV10's quantum vibrations of the atoms that the zero-point terms cover, with those under 50 cm⁻¹ raised to that. The spread is that of the methods with dispersion. It isn't the whole error, since tunnelling, other paths, anharmonic motion and the other atoms' entropy are left out. None is given where a barrier is too low for the theory, or from a molecule that the method binds by under 3kT. They haven't been checked against measurements, and aren't rates of growth or etching.", "tables": [{"of": "From the gas over the saddle. It's for a free site and an ideal gas at 1 Torr, and holds while adsorbed molecules mostly desorb again. None is given where they would mostly fill the site.", "rates": [{"celsius": 300, "log10_per_second": {"r²SCAN+rVV10": 4.7, "HSE06-D3(BJ)": 4.3, "rev-vdW-DF2": 3.6, "RPBE": -0.4, "ωB97M-V on a cluster": 2.5}, "spread_in_decades": 2.2}, {"celsius": 400, "log10_per_second": {"r²SCAN+rVV10": 4.3, "HSE06-D3(BJ)": 4.0, "rev-vdW-DF2": 3.3, "RPBE": 0.0, "ωB97M-V on a cluster": 2.5}, "spread_in_decades": 1.8}, {"celsius": 500, "log10_per_second": {"r²SCAN+rVV10": 4.0, "HSE06-D3(BJ)": 3.7, "rev-vdW-DF2": 3.2, "RPBE": 0.2, "ωB97M-V on a cluster": 2.4}, "spread_in_decades": 1.6}]}, {"of": "From the path's start over the saddle. The molecule can desorb instead, so this doesn't rank gases by how readily they react.", "rates": [{"celsius": 300, "log10_per_second": {"r²SCAN+rVV10": 9.9, "HSE06-D3(BJ)": 9.5, "rev-vdW-DF2": 9.8, "RPBE": null, "ωB97M-V on a cluster": 7.8}, "spread_in_decades": 2.1}, {"celsius": 400, "log10_per_second": {"r²SCAN+rVV10": 10.3, "HSE06-D3(BJ)": 9.9, "rev-vdW-DF2": 10.1, "RPBE": null, "ωB97M-V on a cluster": 8.5}, "spread_in_decades": 1.8}, {"celsius": 500, "log10_per_second": {"r²SCAN+rVV10": 10.5, "HSE06-D3(BJ)": 10.2, "rev-vdW-DF2": 10.4, "RPBE": null, "ωB97M-V on a cluster": 9.0}, "spread_in_decades": 1.5}]}, {"of": "Backwards from the path's end over the saddle.", "rates": [{"celsius": 300, "log10_per_second": {"r²SCAN+rVV10": 3.6, "HSE06-D3(BJ)": 2.9, "rev-vdW-DF2": 6.0, "RPBE": 6.0, "ωB97M-V on a cluster": 1.7}, "spread_in_decades": 4.3}, {"celsius": 400, "log10_per_second": {"r²SCAN+rVV10": 5.1, "HSE06-D3(BJ)": 4.5, "rev-vdW-DF2": 7.1, "RPBE": 7.1, "ωB97M-V on a cluster": 3.5}, "spread_in_decades": 3.6}, {"celsius": 500, "log10_per_second": {"r²SCAN+rVV10": 6.2, "HSE06-D3(BJ)": 5.7, "rev-vdW-DF2": 8.0, "RPBE": 8.0, "ωB97M-V on a cluster": 4.8}, "spread_in_decades": 3.2}]}]}, "states": {"about": "All of these are r²SCAN+rVV10's, unless a key names another method. An atom's number is its place in the cell, and a bonded neighbour is any atom within about 1.3 times the sum of the covalent radii, which at a saddle can be a mere contact. Energies count from the surface before the step, with any arriving gas far away. An imaginary wavenumber is from DFT's curvature along a direction that the optimiser's model gave, so its size is a lower limit. Stiff vibrations are the harmonic ones above 1300 cm⁻¹, of the atoms around the reacting bonds alone. Bader's charges are left out where their basins were doubtful, and on a slab with covalent bonds between like atoms, where their signs can mislead. Löwdin's are on another scale, and are too positive by the electrons that their orbitals miss, as their mean shows. A slab's gap and edges are those of the whole thin slab at its k-points, surface states and underside included, so they aren't the material's own. Those points omit Γ, so they can overstate even the slab's gap, and serve only to compare states. Where a molecule has no bound empty level, its LUMO is a state of its box. The dipole is the whole cell's, and is positive where its positive end is on top.", "in_order": [{"state": "the surface before the step", "is": "a minimum", "bonded_neighbours_Å": {"Ge11": "Ge23 2.43, Ge27 2.44, Ge12 2.50", "Ge12": "Ge11 2.50, Ge28 2.52, Ge24 2.52"}, "loewdin_charges_e": {"Ge11": 0.21, "Ge12": -0.1, "mean of all atoms": 0.03}, "gap_eV": {"r²SCAN+rVV10": 1.12, "HSE06-D3(BJ)": 1.5}, "band_edges_from_the_vacuum_eV": {"r²SCAN+rVV10": {"highest_filled": -5.08, "lowest_empty": -3.97}, "HSE06-D3(BJ)": {"highest_filled": -5.24, "lowest_empty": -3.74}}, "dipole_e_Å": 0.15}, {"state": "the arriving gas", "is": "a molecule of C₂H₄", "stiff_vibrations_per_cm": [1384, 1472, 1683, 3119, 3139, 3196, 3226], "bonded_neighbours_Å": {"C159": "H161 1.08, H162 1.08, C160 1.32", "C160": "H164 1.08, H163 1.08, C159 1.32"}, "loewdin_charges_e": {"C159": -0.29, "C160": -0.29, "mean of all atoms": 0.04}, "homo_lumo_gap_eV": {"r²SCAN+rVV10": 6.24, "HSE06-D3(BJ)": 7.1}}, {"state": "the path's start", "is": "a minimum", "energy_eV": -0.67, "lengths_Å": {"C159–Ge11": 2.42, "C160–Ge12": 3.49}, "stiff_vibrations_per_cm": [1312, 1458, 1566, 3128, 3135, 3213, 3237], "bonded_neighbours_Å": {"Ge11": "C160 2.34, C159 2.42, Ge23 2.46, Ge27 2.46, Ge12 2.64", "Ge12": "Ge28 2.53, Ge24 2.53, Ge11 2.64", "C159": "H162 1.08, H161 1.08, C160 1.37, Ge11 2.42", "C160": "H164 1.08, H163 1.08, C159 1.37, Ge11 2.34"}, "loewdin_charges_e": {"Ge11": 0.23, "Ge12": -0.11, "C159": -0.23, "C160": -0.27, "mean of all atoms": 0.03}, "gap_eV": {"r²SCAN+rVV10": 1.72, "HSE06-D3(BJ)": 2.11}, "dipole_e_Å": 0.47, "other_bonds_since_the_reactants": "Ge11–C160 formed"}, {"state": "the saddle", "is": "a saddle", "energy_eV": -0.41, "lengths_Å": {"C159–Ge11": 2.19, "C160–Ge12": 2.88}, "imaginary_wavenumber_per_cm": 159, "stiff_vibrations_per_cm": [1453, 1524, 3114, 3150, 3198, 3249], "bonded_neighbours_Å": {"Ge11": "C159 2.19, Ge27 2.46, Ge23 2.46, Ge12 2.55", "Ge12": "Ge24 2.50, Ge28 2.50, Ge11 2.55", "C159": "H162 1.08, H161 1.08, C160 1.39, Ge11 2.19", "C160": "H164 1.08, H163 1.08, C159 1.39"}, "loewdin_charges_e": {"Ge11": 0.26, "Ge12": -0.15, "C159": -0.39, "C160": -0.2, "mean of all atoms": 0.03}, "gap_eV": {"r²SCAN+rVV10": 1.22, "HSE06-D3(BJ)": 1.56}, "dipole_e_Å": 0.49}, {"state": "the path's end", "is": "a minimum", "energy_eV": -1.55, "lengths_Å": {"C159–Ge11": 2.03, "C160–Ge12": 2.03}, "stiff_vibrations_per_cm": [1434, 1444, 3043, 3056, 3097, 3120], "bonded_neighbours_Å": {"Ge11": "C159 2.03, Ge23 2.44, Ge27 2.44, Ge12 2.46", "Ge12": "C160 2.03, Ge24 2.44, Ge28 2.44, Ge11 2.46", "C159": "H162 1.09, H161 1.09, C160 1.54, Ge11 2.03", "C160": "H164 1.09, H163 1.09, C159 1.54, Ge12 2.03"}, "loewdin_charges_e": {"Ge11": 0.22, "Ge12": 0.22, "C159": -0.46, "C160": -0.46, "mean of all atoms": 0.03}, "gap_eV": {"r²SCAN+rVV10": 1.8, "HSE06-D3(BJ)": 2.19}, "dipole_e_Å": 0.37}]}, "structures": {"about": "Positions in Å of the reacting groups and the atoms that hold them, with the vacuum along +z. The slab is periodic in its plane, so two bonded atoms may be printed a cell apart. The minima and saddles are r²SCAN+rVV10's.", "the path's start": "Ge11 8.91 8.00 15.15; Ge12 11.47 8.00 15.79; Ge23 8.12 5.96 14.03; Ge24 11.87 6.12 14.14; Ge27 8.12 10.04 14.03; Ge28 11.87 9.88 14.14; C159 7.16 8.01 16.83; C160 8.39 8.00 17.43; H161 6.63 7.09 16.63; H162 6.64 8.94 16.63; H163 8.86 7.07 17.74; H164 8.87 8.92 17.75", "the saddle": "Ge11 8.91 8.00 15.17; Ge12 11.42 8.00 15.65; Ge23 8.11 5.96 14.04; Ge24 11.89 6.08 14.11; Ge27 8.11 10.03 14.04; Ge28 11.89 9.91 14.11; C159 8.14 7.98 17.22; C160 9.44 7.97 17.74; H161 7.57 7.06 17.24; H162 7.57 8.90 17.26; H163 9.93 7.05 18.02; H164 9.94 8.89 18.02", "the path's end": "Ge11 8.77 8.00 15.27; Ge12 11.23 8.00 15.27; Ge23 8.09 5.98 14.08; Ge24 11.91 5.98 14.08; Ge27 8.09 10.02 14.09; Ge28 11.91 10.02 14.09; C159 9.23 7.99 17.24; C160 10.77 7.99 17.25; H161 8.80 7.11 17.72; H162 8.81 8.88 17.72; H163 11.19 7.10 17.71; H164 11.20 8.86 17.73"}, "run_times": ["relaxations with the learned potential PET-MAD and D3(BJ) (158 atoms): 27 s on 8 vCPUs (Intel Xeon).", "search for the step's paths with the learned potential PET-MAD and D3(BJ) (164 atoms): 2,132 s on 16 vCPUs (Intel Xeon).", "r²SCAN+rVV10 relaxation in our DFT code, with the learned potential PET-MAD choosing the steps, 2 runs (158 to 164 atoms): 153 to 154 s each on 16 vCPUs (AMD EPYC, Intel Xeon).", "r²SCAN+rVV10 single point in our DFT code, with a search for lower electronic states, 5 runs (158 to 164 atoms): 302 to 1,378 s each on 16 vCPUs (AMD EPYC, Intel Xeon).", "r²SCAN+rVV10 relaxation of a molecule in our DFT code, with the learned potential PET-MAD choosing the steps (6 atoms): 15 s on 8 vCPUs (AMD EPYC).", "r²SCAN+rVV10 single point of a molecule in our DFT code, with a search for lower electronic states (6 atoms): 28 s on 8 vCPUs (AMD EPYC).", "r²SCAN+rVV10 search for saddles and their ends in our DFT code, with the learned potential PET-MAD choosing the steps (164 atoms): 837 s on 16 vCPUs (AMD EPYC).", "rev-vdW-DF2 single point of a molecule in our DFT code, with a search for lower electronic states (6 atoms): 9 s on 8 vCPUs (AMD EPYC).", "RPBE single point of a molecule in our DFT code, with a search for lower electronic states (6 atoms): 5 s on 8 vCPUs (AMD EPYC).", "HSE06-D3(BJ) single point of a molecule in our DFT code, with a search for lower electronic states (6 atoms): 13 s on 8 vCPUs (AMD EPYC).", "rev-vdW-DF2 single point in our DFT code, with a search for lower electronic states (158 atoms): 261 s on 16 vCPUs (AMD EPYC).", "RPBE single point in our DFT code, with a search for lower electronic states (158 atoms): 189 s on 16 vCPUs (AMD EPYC).", "HSE06-D3(BJ) single point in our DFT code, with a search for lower electronic states (158 atoms): 35 s on one H200.", "rev-vdW-DF2 single points on 3 structures in our DFT code, with a search for lower electronic states (164 atoms): 1,157 s on 16 vCPUs (AMD EPYC).", "RPBE single points on 3 structures in our DFT code, with a search for lower electronic states (164 atoms): 1,350 s on 16 vCPUs (Intel Xeon).", "HSE06-D3(BJ) single points on 3 structures in our DFT code, with a search for lower electronic states (164 atoms): 118 s on one H100.", "r²SCAN+rVV10 force constants by finite differences in our DFT code, 4 runs (158 to 164 atoms): 1,258 to 4,290 s each on 16 vCPUs (AMD EPYC, Intel Xeon, Intel Xeon 6975P-C).", "r²SCAN+rVV10 force constants by finite differences in our DFT code (6 atoms): 66 s on 8 vCPUs (AMD EPYC).", "single points of a molecule or a capped cluster in HSE06-D3(BJ), ωB97M-V, r²SCAN+rVV10, in a triple-zeta basis, in our DFT code, 2 runs (6 to 21 atoms): 3 to 43 s each on 8 vCPUs (AMD EPYC).", "single points of a molecule or a capped cluster in HSE06-D3(BJ), ωB97M-V, r²SCAN+rVV10, in a triple-zeta basis, in our DFT code, 3 runs (27 atoms): 36 to 60 s each on 16 vCPUs (AMD EPYC, Intel Xeon)."]}